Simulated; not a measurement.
{"material": "amorphous La₀.₆Lu₀.₄O₁.₅ on monolayer MoS₂", "family": "amorphous insulators on monolayer channels", "design": {"channel": "MoS2", "host": "La", "guest": "Lu", "share": 0.4, "nitrogen": 0}, "what": "one periodic stack of amorphous La₀.₆Lu₀.₄O₁.₅ and monolayer MoS₂, with two interfaces", "formula": "La24Lu16Mo12H8O64S24", "method": "A stack is periodic, with one perfect trigonal prismatic sheet of 12 formula units between the two faces of a film of the insulator. The film was melted and quenched alone by the learned potential PET-MAD, with every mass set to 25 u, and four hydrogens on each face, which extra anions balance (two H₂O in an oxide). Restraints kept it within 21 Å, the anions apart, and each hydrogen on an anion near its face. That potential, with D3's dispersion, laid the sheet on the film and set the stack's height. Then r²SCAN+rVV10 relaxed its atoms for up to about eight steps at Γ, and r²SCAN at one other k-point lined up the sheet and the film's middle by the potentials at their atoms. The insulator's edges are medians over 6 cells of the glass alone, which PET-MAD quenched and r²SCAN relaxed. They are from PBE0 with 1/ε∞ of exact exchange, in one snapshot of PET-MAD's zero-point and 300 K vibrations. The sheet is cut from the 2H crystal, as r²SCAN+rVV10 relaxes that. Its edges are the free sheet's in HSE06, each moved as spin–orbit coupling moves r²SCAN's. The code is our DFT code, but for the crystal, the spin–orbit shifts and the glass's ε∞, which are VASP's.", "check_against_measurements": {"summary": "This method failed its check, against 20 barriers for holes by photoemission on MoS₂ and WS₂ of one or more layers. A change of insulator was 1.31 eV off (root mean square), where 0.5 was allowed and predicting no change gives 1.28. The values were 1.0 eV off, and the worst, one each of TiO₂ and ZnO, 2.5 eV. Three changes of channel on silica were 0.95 eV off, against 0.57. Six conduction edges by internal photoemission were from 0.4 eV too low to 1.4 eV too high. These figures are from before hydrogen was tethered to the anions in the melt. The channel's gap, which the barrier for electrons subtracts, is unchecked, as are the density, the permittivity and the bonds.", "properties": {}}, "caveats": ["The barriers rest on the dipoles of the film's faces, which the potential and the assumed amount of hydrogen set, and the standard errors leave that out. The potential feels no long-range field, and nothing keeps a film unpolarised. So a stack's barriers are for the film's middle, between faces whose own can differ by 2 eV. An insulator that is grown on a sheet may meet it quite differently, and its screening of the sheet's gap isn't included.", "A stack has a gap if r²SCAN gives it over 0.3 eV at its one k-point. The others are averaged in, and the mean is unsound if they are the majority.", "By our own rule, a cell is partly crystallised if its cations' strongest Bragg peak is over half a perfect crystal's. Glassy ones have 0.15 to 0.4 of it, and some lie between.", "The hybrid's gaps of these glasses can miss those of real films by about 2 eV either way. Silica's is 9.9 eV against a measured 8.9 (Afanas'ev and Stesmans, 2000).", "The quick quench leaves defects in some films, such as molecules of water, or silicon with under four anions."], "this_stack": {"electron_barrier_ev": 3.915, "hole_barrier_ev": -0.759, "r2scan_gap_at_one_k_point_ev": 0.445}, "mean_of_all_stacks": {"electron_barrier_ev": 3.672, "hole_barrier_ev": -0.515, "percent_with_a_gap": 87.5}, "partly_crystallised": false, "strongest_bragg_peak_of_the_cations": 0.342, "closest_pair_across_without_hydrogen": {"atoms": "S–O", "angstrom": 2.83}, "hydrogens_on_no_anion": 0, "oxygens_with_two_or_more_hydrogens": 0, "quench_ps": 15.3, "structure_from_learned_potential": {"lattice_angstrom": [[11.0, 0.0, 0.0], [-5.5, 9.526, 0.0], [0.0, 0.0, 23.553]], "sites_fractional": [["Mo", 0.1608, 0.6835, 0.0599], ["S", 0.8303, 0.3539, 0.992], ["S", 0.8302, 0.3519, 0.1236], ["Mo", 0.3288, 0.0192, 0.0582], ["S", 0.9953, 0.6856, 0.9939], ["S", 0.9949, 0.6838, 0.1263], ["Mo", 0.1626, 0.1864, 0.0581], ["S", 0.8297, 0.8521, 0.9945], ["S", 0.8285, 0.8532, 0.1255], ["Mo", 0.3292, 0.5166, 0.0591], ["S", 0.996, 0.1853, 0.9916], ["S", 0.9955, 0.1857, 0.1234], ["Mo", 0.4954, 0.851, 0.0581], ["S", 0.1644, 0.5193, 0.9936], ["S", 0.1621, 0.5161, 0.1251], ["Mo", 0.4947, 0.3516, 0.0578], ["S", 0.161, 0.0179, 0.9937], ["S", 0.1653, 0.0217, 0.1239], ["Mo", 0.662, 0.6839, 0.0596], ["S", 0.3285, 0.3518, 0.9918], ["S", 0.3296, 0.3513, 0.1249], ["Mo", 0.8302, 0.0198, 0.0581], ["S", 0.4957, 0.6828, 0.9932], ["S", 0.4946, 0.685, 0.1253], ["Mo", 0.662, 0.1852, 0.0573], ["S", 0.3247, 0.8498, 0.9937], ["S", 0.3301, 0.8532, 0.1249], ["Mo", 0.8293, 0.5186, 0.0591], ["S", 0.4943, 0.1844, 0.9911], ["S", 0.4934, 0.1862, 0.1228], ["Mo", 0.9959, 0.8514, 0.0601], ["S", 0.6636, 0.519, 0.9931], ["S", 0.6614, 0.5166, 0.1251], ["Mo", 0.9962, 0.3514, 0.058], ["S", 0.6631, 0.0183, 0.9916], ["S", 0.6629, 0.0171, 0.1228], ["O", 0.6412, 0.1669, 0.2258], ["O", 0.8334, 0.9698, 0.4639], ["O", 0.779, 0.4538, 0.7577], ["Lu", 0.8173, 0.1737, 0.2777], ["Lu", 0.0377, 0.9813, 0.4498], ["O", 0.5077, 0.7785, 0.6643], ["La", 0.9007, 0.8775, 0.7765], ["Lu", 0.3432, 0.3929, 0.4967], ["O", 0.6395, 0.1415, 0.3294], ["Lu", 0.0378, 0.4765, 0.4712], ["Lu", 0.8525, 0.3057, 0.7407], ["La", 0.1701, 0.262, 0.7351], ["La", 0.1051, 0.4115, 0.8563], ["O", 0.1124, 0.0262, 0.7263], ["Lu", 0.3303, 0.1921, 0.8451], ["O", 0.7809, 0.6454, 0.5674], ["La", 0.6858, 0.7231, 0.4948], ["O", 0.0256, 0.9894, 0.3573], ["O", 0.2152, 0.4807, 0.3396], ["O", 0.2435, 0.7797, 0.3002], ["O", 0.1163, 0.9707, 0.5344], ["La", 0.7902, 0.5805, 0.3911], ["O", 0.9761, 0.5372, 0.5436], ["O", 0.4892, 0.5416, 0.4421], ["O", 0.4621, 0.843, 0.8777], ["O", 0.7149, 0.7604, 0.3769], ["Lu", 0.9996, 0.7374, 0.5452], ["O", 0.7114, 0.9417, 0.2866], ["O", 0.9083, 0.4535, 0.3967], ["La", 0.3658, 0.6882, 0.5771], ["La", 0.4726, 0.9343, 0.2814], ["O", 0.3311, 0.1148, 0.6337], ["O", 0.8382, 0.279, 0.4953], ["O", 0.4574, 0.5325, 0.5716], ["O", 0.1723, 0.2469, 0.8329], ["O", 0.8451, 0.2925, 0.8352], ["La", 0.2134, 0.8098, 0.8411], ["La", 0.0441, 0.0093, 0.6282], ["O", 0.7138, 0.9178, 0.8132], ["O", 0.6313, 0.1156, 0.7362], ["La", 0.5688, 0.6962, 0.8486], ["O", 0.1887, 0.4486, 0.5187], ["O", 0.0068, 0.1716, 0.2528], ["O", 0.7982, 0.7184, 0.873], ["O", 0.3736, 0.3285, 0.3299], ["O", 0.6546, 0.6514, 0.7616], ["O", 0.1365, 0.9784, 0.8612], ["O", 0.825, 0.8754, 0.6787], ["La", 0.035, 0.3482, 0.6026], ["Lu", 0.0882, 0.5799, 0.3358], ["La", 0.8271, 0.8077, 0.2855], ["O", 0.873, 0.3904, 0.6531], ["O", 0.1724, 0.6536, 0.4204], ["Lu", 0.5769, 0.4356, 0.7455], ["O", 0.9157, 0.7532, 0.4628], ["O", 0.1794, 0.2611, 0.6288], ["O", 0.2599, 0.9723, 0.4159], ["O", 0.2211, 0.2151, 0.4384], ["La", 0.3702, 0.0398, 0.7202], ["O", 0.193, 0.5773, 0.6463], ["La", 0.6348, 0.0689, 0.8346], ["La", 0.7102, 0.0139, 0.6616], ["O", 0.3362, 0.5703, 0.8245], ["La", 0.6471, 0.6674, 0.6468], ["O", 0.2618, 0.7981, 0.7443], ["Lu", 0.3996, 0.3406, 0.6225], ["Lu", 0.7334, 0.0583, 0.5221], ["O", 0.622, 0.8382, 0.5555], ["Lu", 0.1579, 0.9088, 0.3247], ["Lu", 0.3551, 0.8457, 0.4299], ["O", 0.8869, 0.1036, 0.5889], ["La", 0.1223, 0.2436, 0.3428], ["O", 0.6118, 0.4245, 0.655], ["Lu", 0.7386, 0.2404, 0.4093], ["O", 0.3184, 0.8281, 0.5197], ["O", 0.6029, 0.3284, 0.394], ["O", 0.9288, 0.1737, 0.7081], ["O", 0.0615, 0.9352, 0.2463], ["La", 0.5675, 0.3126, 0.2846], ["La", 0.3718, 0.0537, 0.5472], ["O", 0.6563, 0.5554, 0.2979], ["O", 0.0654, 0.5927, 0.8793], ["La", 0.3351, 0.628, 0.7287], ["O", 0.4541, 0.2926, 0.5353], ["La", 0.8463, 0.5285, 0.8481], ["Lu", 0.7095, 0.952, 0.3838], ["O", 0.3849, 0.2418, 0.7598], ["O", 0.5982, 0.0255, 0.4462], ["O", 0.0805, 0.4507, 0.758], ["O", 0.3727, 0.0855, 0.3091], ["O", 0.0525, 0.7915, 0.6324], ["O", 0.8801, 0.1757, 0.366], ["O", 0.4044, 0.0471, 0.8246], ["Lu", 0.3812, 0.1916, 0.3929], ["La", 0.7293, 0.3796, 0.5786], ["O", 0.6118, 0.119, 0.5824], ["La", 0.462, 0.5792, 0.3489], ["O", 0.9211, 0.4106, 0.275], ["O", 0.4825, 0.8151, 0.3654], ["O", 0.5394, 0.3976, 0.8536], ["O", 0.4065, 0.4642, 0.698], ["O", 0.9911, 0.7215, 0.788], ["La", 0.0255, 0.6348, 0.6989], ["O", 0.9649, 0.7036, 0.3297], ["H", 0.0883, 0.9144, 0.2104], ["H", 0.6489, 0.1749, 0.1852], ["H", 0.9338, 0.4428, 0.2362], ["H", 0.0323, 0.1086, 0.2347], ["H", 0.5613, 0.4284, 0.8926], ["H", 0.0826, 0.9804, 0.8928], ["H", 0.4475, 0.8358, 0.9181], ["H", 0.8379, 0.7663, 0.9083]]}, "structure_after_r2scan": {"lattice_angstrom": [[11.0, 0.0, 0.0], [-5.5, 9.526, 0.0], [0.0, 0.0, 23.553]], "sites_fractional": [["Mo", 0.1974, 0.7419, 0.0561], ["S", 0.8647, 0.4094, 0.989], ["S", 0.8639, 0.408, 0.1219], ["Mo", 0.3629, 0.0761, 0.057], ["S", 0.0318, 0.7433, 0.9895], ["S", 0.0312, 0.7413, 0.1222], ["Mo", 0.1985, 0.2433, 0.0576], ["S", 0.8666, 0.9086, 0.9896], ["S", 0.8668, 0.9111, 0.1228], ["Mo", 0.3646, 0.5757, 0.0577], ["S", 0.0339, 0.2435, 0.9894], ["S", 0.0301, 0.2434, 0.1222], ["Mo", 0.5314, 0.9084, 0.0553], ["S", 0.1998, 0.5761, 0.99], ["S", 0.1962, 0.5752, 0.1231], ["Mo", 0.5311, 0.4104, 0.0572], ["S", 0.1988, 0.079, 0.9909], ["S", 0.1981, 0.0768, 0.1239], ["Mo", 0.6998, 0.7429, 0.0568], ["S", 0.3639, 0.4097, 0.9906], ["S", 0.3648, 0.4098, 0.1242], ["Mo", 0.8669, 0.076, 0.0548], ["S", 0.5324, 0.74, 0.9909], ["S", 0.5326, 0.7442, 0.1232], ["Mo", 0.6983, 0.2419, 0.0554], ["S", 0.3627, 0.9106, 0.9903], ["S", 0.365, 0.9085, 0.1227], ["Mo", 0.8646, 0.5755, 0.0558], ["S", 0.5294, 0.2422, 0.9903], ["S", 0.5312, 0.2438, 0.1218], ["Mo", 0.0332, 0.9105, 0.0566], ["S", 0.6966, 0.5747, 0.9908], ["S", 0.6997, 0.5767, 0.1232], ["Mo", 0.0313, 0.4097, 0.0556], ["S", 0.6982, 0.0749, 0.9883], ["S", 0.7007, 0.0731, 0.1197], ["O", 0.6251, 0.1475, 0.2251], ["O", 0.8203, 0.9487, 0.4639], ["O", 0.7701, 0.4395, 0.7567], ["Lu", 0.8067, 0.15, 0.2763], ["Lu", 0.0247, 0.9616, 0.4499], ["O", 0.4967, 0.7651, 0.665], ["La", 0.8788, 0.867, 0.7728], ["Lu", 0.3266, 0.3722, 0.4939], ["O", 0.6314, 0.118, 0.3297], ["Lu", 0.0277, 0.4608, 0.4718], ["Lu", 0.8386, 0.2841, 0.7438], ["La", 0.1601, 0.2468, 0.7388], ["La", 0.093, 0.3967, 0.8568], ["O", 0.1092, 0.0134, 0.7296], ["Lu", 0.3312, 0.1893, 0.8507], ["O", 0.7644, 0.6204, 0.5647], ["La", 0.6709, 0.6993, 0.4918], ["O", 0.0088, 0.9643, 0.3556], ["O", 0.2056, 0.4579, 0.3302], ["O", 0.2282, 0.7578, 0.296], ["O", 0.1019, 0.9514, 0.5355], ["La", 0.7842, 0.5628, 0.3903], ["O", 0.9671, 0.519, 0.5461], ["O", 0.4743, 0.5177, 0.4396], ["O", 0.4335, 0.811, 0.8753], ["O", 0.7034, 0.7396, 0.3767], ["Lu", 0.9844, 0.7172, 0.5462], ["O", 0.6958, 0.9172, 0.284], ["O", 0.9002, 0.4331, 0.3959], ["La", 0.3527, 0.6672, 0.5774], ["La", 0.4606, 0.9143, 0.2839], ["O", 0.3212, 0.0988, 0.6354], ["O", 0.8304, 0.2593, 0.4956], ["O", 0.4444, 0.5118, 0.5677], ["O", 0.152, 0.2168, 0.8411], ["O", 0.8257, 0.2756, 0.8396], ["La", 0.1914, 0.8024, 0.8432], ["La", 0.0333, 0.9945, 0.6289], ["O", 0.6965, 0.8936, 0.8196], ["O", 0.6155, 0.096, 0.74], ["La", 0.5573, 0.6676, 0.8519], ["O", 0.1768, 0.4314, 0.5196], ["O", 0.9896, 0.1381, 0.2472], ["O", 0.7959, 0.7112, 0.8841], ["O", 0.3649, 0.3065, 0.3322], ["O", 0.6481, 0.6329, 0.7681], ["O", 0.133, 0.9742, 0.8788], ["O", 0.811, 0.8573, 0.6786], ["La", 0.0258, 0.3319, 0.6029], ["Lu", 0.0797, 0.5574, 0.3336], ["La", 0.8182, 0.7897, 0.2859], ["O", 0.8584, 0.3604, 0.6554], ["O", 0.1693, 0.629, 0.4175], ["Lu", 0.5677, 0.4228, 0.741], ["O", 0.9049, 0.7329, 0.4624], ["O", 0.1682, 0.2455, 0.6345], ["O", 0.2436, 0.9502, 0.4173], ["O", 0.201, 0.1931, 0.436], ["La", 0.3527, 0.0265, 0.7234], ["O", 0.1827, 0.5623, 0.6502], ["La", 0.6174, 0.0464, 0.8364], ["La", 0.6946, 0.999, 0.6622], ["O", 0.3268, 0.5308, 0.8245], ["La", 0.6363, 0.6528, 0.6408], ["O", 0.2494, 0.7842, 0.7484], ["Lu", 0.3864, 0.3228, 0.6205], ["Lu", 0.7238, 0.037, 0.5225], ["O", 0.6141, 0.8157, 0.5573], ["Lu", 0.1472, 0.8888, 0.3256], ["Lu", 0.3433, 0.8263, 0.4306], ["O", 0.8758, 0.0871, 0.5919], ["La", 0.1134, 0.2221, 0.34], ["O", 0.6004, 0.4063, 0.6523], ["Lu", 0.7314, 0.2206, 0.4093], ["O", 0.3044, 0.8056, 0.5199], ["O", 0.5956, 0.3083, 0.3934], ["O", 0.9133, 0.1425, 0.7195], ["O", 0.0584, 0.9175, 0.2432], ["La", 0.5587, 0.2922, 0.2892], ["La", 0.3583, 0.0315, 0.5483], ["O", 0.6458, 0.5373, 0.2951], ["O", 0.0499, 0.5801, 0.8854], ["La", 0.3301, 0.6169, 0.7305], ["O", 0.4305, 0.2654, 0.5314], ["La", 0.8292, 0.5147, 0.8469], ["Lu", 0.699, 0.9322, 0.3836], ["O", 0.3801, 0.2377, 0.7657], ["O", 0.5881, 0.0049, 0.4469], ["O", 0.066, 0.4332, 0.7624], ["O", 0.3627, 0.0639, 0.3136], ["O", 0.0305, 0.7696, 0.6346], ["O", 0.8717, 0.1542, 0.3634], ["O", 0.3928, 0.0378, 0.8311], ["Lu", 0.3711, 0.1729, 0.3972], ["La", 0.7196, 0.3567, 0.5795], ["O", 0.6002, 0.0973, 0.5828], ["La", 0.4513, 0.5604, 0.3463], ["O", 0.9077, 0.3858, 0.2733], ["O", 0.4712, 0.7949, 0.3657], ["O", 0.5352, 0.3944, 0.8665], ["O", 0.4042, 0.4558, 0.6956], ["O", 0.9773, 0.7126, 0.7917], ["La", 0.0152, 0.6185, 0.7005], ["O", 0.9547, 0.6811, 0.3271], ["H", 0.0872, 0.8786, 0.213], ["H", 0.6269, 0.165, 0.1852], ["H", 0.9127, 0.425, 0.2361], ["H", 0.0179, 0.071, 0.2356], ["H", 0.5577, 0.4139, 0.9063], ["H", 0.0851, 0.0284, 0.8768], ["H", 0.3979, 0.7811, 0.9131], ["H", 0.8815, 0.7916, 0.8975]]}, "definitions": "The barrier for holes is the channel's valence edge less the insulator's, and that for electrons is the insulator's conduction edge less the channel's. By our own rule, the glass's valence edge passes over one filled level for every 20 anions, which in oxides usually puts it 0.2 to 0.7 eV under the highest, and with nitrogen can put it further. Its conduction edge passes over up to as many empty levels that are spread over fewer than ten atoms.", "run_times": ["r²SCAN and HSE06 on the channel in our DFT code, 2 runs (3 to 12 atoms): 8 to 30 s each on 16 vCPUs (AMD EPYC, Intel Xeon).", "melt, quench and vibrations of the glass with PET-MAD, 6 runs (95 atoms): 1,756 to 2,484 s each on 4 vCPUs (AMD EPYC).", "r²SCAN relaxation of the glass in our DFT code, 6 runs (95 atoms): 167 to 783 s each on 16 vCPUs (AMD EPYC).", "levels of the glass in our DFT code, once with HSE06 and twice with dielectric-dependent PBE0, 6 runs (95 atoms): 409 to 747 s each on 16 vCPUs (AMD EPYC, Intel Xeon).", "melt and quench of the film with PET-MAD, 16 runs (112 atoms): 1,248 to 2,432 s each on 4 vCPUs (AMD EPYC).", "relaxation of the sheet on the film with PET-MAD and D3, 16 runs (148 atoms): 366 to 640 s each on 4 vCPUs (AMD EPYC).", "r²SCAN+rVV10 relaxation of the stack in our DFT code, 16 runs (148 atoms): 103 to 236 s each on 16 vCPUs (AMD EPYC, Intel Xeon)."]}